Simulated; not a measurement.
{"formula": "KNaEuTaO5", "space_group": "P4/nmm", "property": "electric field gradients and quadrupole couplings", "method": {"name": "r²SCAN", "program": "dft", "known_error": "In our tests on 74 crystals, none a known magnet or with a U, 83 quadrupole couplings lay typically 10% from the measured ones, but small ones can be far off, and in four salts with nearly degenerate d orbitals Fe's Mössbauer splittings were mostly 1.6 to 3 times too large."}, "notes": ["The gradients are for atoms at rest. Vzz is the tensor's principal value of largest size. A coupling is the size of eQVzz/h, for the isotope's tabulated quadrupole moment Q (Stone, IAEA, INDC(NDS)-0833, 2021). A site's number counts its element's sites in the structure's order.", "Spin–orbit coupling is left out, which can move the gradients at and beside Eu and Ta. In our tests it moved some heavy elements' by next to nothing, and Bi's in Bi₂Se₃ by over half.", "The gradients are those of the magnetic state, whose order, uneven filling of the orbitals or slight distortion can give a site a gradient or an asymmetry that the structure's symmetry forbids. Where it makes a site's atoms differ, the largest is given. An NQR line leaves out the hyperfine field of that order, which would split it.", "The remaining notes are on the crystal's structure and ground state.", "r²SCAN puts Eu's filled 4f levels too high, which narrows the gap of a compound of divalent Eu or closes it, and its volume can be 5% too small. It also binds trivalent Eu too weakly, by about 0.6 eV for each Eu atom beyond its usual error, in our test against measurement.", "Beside the open 4f shell of trivalent Ce, Eu or Yb, the gap in r²SCAN usually opens at the 4f levels, and was 4 to 8 times too narrow in our tests on five oxides.", "r²SCAN can choose the wrong magnetic order, or give one to a crystal that really has none."], "caution": "The crystal's structure or ground state is in some doubt; see the notes after the results.", "structure": {"origin_choice": 2, "cell": {"a": 5.683, "c": 8.214}, "sites": [["K", "2a", 0.75, 0.25, 0], ["Na", "2c", 0.25, 0.25, 0.242], ["Eu", "2b", 0.75, 0.25, 0.5], ["Ta", "2c", 0.25, 0.25, 0.7404], ["O", "2c", 0.25, 0.25, 0.9649], ["O", "8j", 0.0185, 0.0185, 0.6693]], "relaxed_in": "r²SCAN", "starting_structure": "a measured one from the Crystallography Open Database"}, "values": {"sites": {"K": {"Vzz_1e21_V_per_m2": 2.1, "asymmetry": 0.0, "isotope": "39K", "quadrupole_coupling_size_MHz": 3.06, "highest_NQR_line_MHz": 1.53}, "Na": {"Vzz_1e21_V_per_m2": 0.76, "asymmetry": 0.0, "Vzz_axis": "along c (towards a neighbouring O)", "isotope": "23Na", "quadrupole_coupling_size_MHz": 1.92, "highest_NQR_line_MHz": 0.961}, "Eu": {"Vzz_1e21_V_per_m2": null}, "Ta": {"Vzz_1e21_V_per_m2": 24.0, "asymmetry": 0.0, "isotope": "181Ta", "quadrupole_coupling_size_MHz": 1839, "highest_NQR_line_MHz": 394}, "O1": {"Vzz_1e21_V_per_m2": 0.047, "asymmetry": 0.0, "isotope": "17O", "quadrupole_coupling_size_MHz": 0.029, "highest_NQR_line_MHz": 0.009}, "O2": {"Vzz_1e21_V_per_m2": 1.18, "asymmetry": 0.06, "isotope": "17O", "quadrupole_coupling_size_MHz": 0.731, "highest_NQR_line_MHz": 0.219}}}, "ground_state": {"method": "r²SCAN", "program": "dft", "energy_above_hull_meV_per_atom": 0, "magnetic_order": "antiferromagnetic"}, "notes_on_the_results": {"notes": ["In 10²¹ V/m², Vzz comes out as +3.42 (asymmetry 0.00) at Eu. That isn't given as a value, since the f shell isn't half full, and this calculation can't be relied on for which of its orbitals are filled.", "The remaining notes are on the crystal's structure and ground state.", "Its Eu has a moment of about 6 μB, which marks it as trivalent, or nearly so. The real trivalent ion has no moment in its ground state, since its orbital moment, which is left out here, cancels its spin. r²SCAN also puts its one empty majority-spin 4f level at or just above the Fermi level, which closes any real gap or makes it far too narrow."]}, "run_times": {"this_property": ["r²SCAN single point with electric field gradients (18 atoms, 150 k-points, spin-polarised): 2.5 min on 4 vCPUs (AMD EPYC)."]}}